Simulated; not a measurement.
{"formula": "Sr4PtO6", "space_group": "R-3c", "property": "relaxed structure and formation energy", "method": {"name": "r²SCAN", "program": "dft", "known_error": "On oxides and halides in our tests, it missed measured formation enthalpies by 0.07 eV per atom and volumes by 1% on average. Its competing phases and elements may have used one too. Put on one zero, their energies agreed within 0.13 meV per atom in nine of ten, but about one magnetic run in fifty ended in another state."}, "notes": ["A learned potential took the relaxation's first steps, and DFT finished it. No distortion of lower symmetry was looked for, except any that an order of spins or orbitals brings, so the crystal may be unstable against one.", "The values with spin–orbit coupling rest on a further run, with no atom moved. All the others leave it out.", "The hull is built from a list of measured and predicted phases of these elements, in the same method. Most of those were relaxed by a learned potential and then loosely by DFT, which in a few left the potential's cell as it was.", "In our tests the cohesive energies of 22 transition metals missed by 0.4 eV per atom on average, and a compound carries its elements' errors in proportion.", "A label such as Sr1 counts that element's sites, in the structure's order.", "The formation energy is relative to fcc Sr (ferromagnetic in r²SCAN, unlike the real metal; the moments lower that metal by about 8 meV per Sr atom), fcc Pt and O₂ molecules.", "Our list of phases has no other structure of this formula, so none was compared.", "In our tests on compounds of Rh, Ir, Pd, Pt or Au with oxygen or a halogen, the gap in r²SCAN was typically 30 to 50% narrower than HSE06's, which may itself be too wide."], "values": {"formation_energy_eV_per_atom": -2.488, "energy_above_hull_meV_per_atom": 0, "cohesive_energy_eV_per_atom": 5.21, "band_gap_eV": 2.66, "gap_is_direct": true, "least_direct_gap_eV": 2.66, "density_g_per_cm3": 6.52, "volume_Å3_per_atom": 14.86, "magnetic_order": "none", "formation_energy_with_spin_orbit_eV_per_atom": -2.496, "band_gap_with_spin_orbit_eV": 2.62, "least_direct_gap_with_spin_orbit_eV": 2.62, "dimensions_of_bonding": 3, "is_polar": false, "nearest_neighbours_Å": {"Pt–O": 2.07, "Sr–O": 2.46}, "neighbours": {"Sr1": "6 O at 2.46 Å [distorted SrO₆ trigonal prism]", "Sr2": "8 O at 2.60 to 2.76 Å", "Pt": "6 O at 2.07 Å [PtO₆ octahedron]", "O": "1 Pt at 2.07 Å and 5 Sr at 2.46 to 2.76 Å"}, "shortest_distances_of_other_pairs_Å": {"Sr–Pt": 2.98, "Sr–Sr": 3.59}, "lowest_mixture_of_other_formulas": [{"formula": "SrO", "space_group": "Fm-3m", "share_of_atoms": 0.545, "formation_energy_eV_per_atom": -2.976, "structure_is_from": "the Materials Project"}, {"formula": "SrPtO3", "space_group": "Cmcm", "share_of_atoms": 0.455, "formation_energy_eV_per_atom": -1.721, "structure_is_by_analogy": true}], "energy_above_that_mixture_meV_per_atom": -83}, "measured": ["Measured at an unlisted temperature: a = 9.748 Å and c = 11.879 Å (Wong-Ng et al., Powder Diffraction 14, 181, 1999; COD 1522193). The relaxed volume is 0.3% larger. In the measured cell, the relaxed fractional coordinates put every atom within 0.05 Å of its measured place.", "Measured: volume 14.81 Å³/atom (diffraction)."], "structure": {"cell": {"a": 9.749, "c": 11.913}, "sites": [["Sr", "6a", 0, 0, 0.25], ["Sr", "18e", 0.368, 0, 0.25], ["Pt", "6b", 0, 0, 0], ["O", "36f", 0.0272, 0.1852, 0.4]], "relaxed_in": "r²SCAN", "before_relaxation": {"source": "a measured one from the Crystallography Open Database", "space_group": "R-3c", "cell": {"a": 9.748, "c": 11.879}, "sites": [["Sr", "6a", 0, 0, 0.25], ["Sr", "18e", 0.3676, 0, 0.25], ["Pt", "6b", 0, 0, 0], ["O", "36f", 0.0274, 0.1835, 0.3963]]}}, "notes_on_the_results": {"notes": ["Through its 6 O, Sr1 shares faces with 2 Pt, edges with 9 Sr, and corners with 6 Sr (Sr–O–Sr 169°). Through its 8 O, Sr2 shares faces with 4 Sr and 2 Pt, edges with 7 Sr, and corners with 6 Sr and 2 Pt. Through its 6 O, Pt shares faces with 8 Sr, and corners with 6 Sr.", "The relaxed crystal is itself among the listed phases, one from the Materials Project, and the Materials Project or the COD lists a sample in its space group.", "No moments survive from a start with parallel spins.", "The band gap is direct, at Γ."]}, "run_times": {"relaxation_and_ground_state": ["The learned potential PET-MAD, first guess at the structure, which DFT may not use (22 atoms): 10 s on 4 vCPUs (Intel Xeon).", "r²SCAN single point, 3 runs (22 atoms): from 7 s (3×3×3 k-mesh) to 19 s (128 k-points) on 4 vCPUs (AMD EPYC), summing to 42 s.", "r²SCAN relaxation (22 atoms, 32 k-points, 4 steps): 16 s on 4 vCPUs (AMD EPYC).", "r²SCAN single point with band energies (22 atoms, 32 k-points, bands at 42 k-points): 9 s on 16 vCPUs (AMD EPYC).", "r²SCAN single point with band energies, 2 runs (22 atoms, 32 k-points): 11 s (bands at 6 k-points) and 12 s (bands at 15 k-points) on 4 vCPUs (AMD EPYC).", "r²SCAN+SOC single point with band energies (22 atoms, 3×3×3 k-mesh, bands at 8 k-points): 12 s on 16 vCPUs (AMD EPYC).", "Together these used 12 vCPU-minutes."]}}